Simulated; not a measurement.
{"formula": "NaPb2LaSe4", "space_group": "P2/m", "property": "spin–orbit splittings at the band edges", "method": {"name": "r²SCAN with spin–orbit coupling", "program": "dft", "known_error": "In our tests on 11 semiconductors with no atom heavier than tellurium, r²SCAN's split-off energies were typically 5% under the measured ones (in Carrier and Wei, arXiv:cond-mat/0403409), while its gaps are usually too narrow, and its spin splittings have had only one test against measurement (Sakano et al., arXiv:1205.3005)."}, "notes": ["The bands, and so the gap, were made self-consistent with spin–orbit coupling, with no atom moved.", "The crystal has an inversion, which with time reversal keeps every level twofold, so no band's spins are split.", "Coordinates of k are in the reciprocal axes of the conventional cell.", "The remaining notes are on the crystal's structure and ground state.", "Without spin–orbit coupling, the gap in r²SCAN+rVV10 of a compound of Pb, Bi or Po can be far wider than the real one, as it is in PbTe and Bi₂Te₃.", "With spin–orbit coupling a gap in r²SCAN+rVV10 is usually too narrow, so it needn't be nearer the real one than the gap without."], "structure": {"cell": {"a": 7.357, "b": 4.333, "c": 7.54, "beta": 108.82}, "sites": [["Na", "1a", 0, 0, 0], ["Pb", "1f", 0, 0.5, 0.5], ["Pb", "1g", 0.5, 0, 0.5], ["La", "1e", 0.5, 0.5, 0], ["Se", "2m", 0.2535, 0, 0.7594], ["Se", "2n", 0.2526, 0.5, 0.2438]], "relaxed_in": "r²SCAN+rVV10", "starting_structure": "a calculated one from the Alexandria database"}, "values": {"r²SCAN_gap_without_the_coupling_eV": 1.72, "r²SCAN_gap_with_the_coupling_eV": 1.27, "valence_top_at": "zone-boundary point k = (0, 0, 0.5)", "conduction_bottom_at": "zone-boundary point k = (0, 0, 0.5)", "valence_spin_splitting_meV": 0, "valence_spin_splitting_coefficient_α_eV_Å": 0, "conduction_spin_splitting_meV": 0, "conduction_spin_splitting_coefficient_α_eV_Å": 0}, "ground_state": {"method": "r²SCAN+rVV10", "program": "dft", "energy_above_hull_meV_per_atom": 28, "magnetic_order": "none"}, "notes_on_the_results": {"notes": ["Without the coupling, the conduction edge at the zone-boundary point k = (0, 0, 0.5) has three levels within 774 meV. With it, the second pair of levels there lies 753 meV higher than the first, and the third 1.04 eV higher. The closest fit to one threefold level has a split-off energy of 644 meV. That doesn't count as a value, since levels so far apart may be unrelated, and fit by chance.", "Without the coupling, the valence edge isn't a threefold level that lies clear of the other bands, so it gets no split-off energy."]}, "run_times": {"this_property": ["r²SCAN single point, 2 runs (8 atoms): 8 s (48 k-points) and 22 s (168 k-points) on 4 vCPUs (Intel Xeon).", "r²SCAN single point with band energies, 2 runs (8 atoms, 48 k-points): 15 s (bands at 17 k-points) and 30 s (bands at 110 k-points) on 4 vCPUs (Intel Xeon).", "r²SCAN+SOC single point with band energies (8 atoms, 48 k-points, with a search for the band edges over many further k-points): 16 s on 16 vCPUs (Intel Xeon).", "Together these used 9.3 vCPU-minutes."]}}